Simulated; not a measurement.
{"formula": "TiPd3", "space_group": "P6_3/mmc", "property": "lattice thermal conductivity", "of": {"temperature_K": 300}, "method": {"name": "the phonons' Boltzmann equation with three-phonon, four-phonon and isotope scattering but none by electrons, and wave-like tunnelling between branches, on forces from r²SCAN", "program": "The DFT code, phono3py 4.13 and FourPhonon 1.3, with our own scripts for the force constants", "known_error": "In our test on six metals, against the lattice's part in published calculations that have the electrons' scattering, three came within 15% and three were about 2 to 4 times too high, and four carbides and nitrides that we checked for their high values were 4 to 9 times too high."}, "notes": ["Its metals are perfectly ordered here, and a real alloy of them may not be. The conductivity is the ordered model's. Scattering by disorder is left out, so the disordered alloy's may be several times lower, above all where it mixes unlike masses.", "The conductivity is a mean over directions, for the perfect lattice as it is at 0 K, whether or not that survives to this temperature.", "The force constants were fitted to the forces in 54 randomly displaced supercells, without the long-range forces of Born charges, which need a gap.", "In r²SCAN the crystal has no gap, or one of under 0.1 eV. Heat that electrons carry, which is most of a good metal's, is left out, and so is their scattering of phonons. In our test, InAs, InSb and black phosphorus, whose calculated gaps are under 0.1 eV, came within 13% of their measured conductivities. Cu, TiC and θ-TaN came within 15% of the lattice's part in published calculations that have that scattering, but W was 4 times as high. Al was about 2 to 3.5 times as high as published even without it. TiN, HfN, TaC and NbC, which were checked for their high values, were 4 to 9 times as high as published lattice parts.", "The strongest bonds set the cubic forces' share, which says little of a loosely held atom.", "The carriers' medians are weighted by the heat that each mode carries, and that of the free path needn't be the product of the other two. These medians follow whichever modes still carry the heat, so more scattering can raise them.", "Branches are counted from the lowest at each wavevector.", "The phonons' mesh has 405 wavevectors, and a listed mode's share of the heat is that of all its equivalent wavevectors together. The modes nearest Γ also stand for the longer waves that the mesh misses, so their shares, and those of the lowest frequencies, depend on the mesh.", "Tunnelling between branches is in the conductivity, and is left out of the shares of the heat and of the medians. Tunnelling isn't calculated again for any figure in grains, with one isotope or without four-phonon scattering.", "The grains' walls are taken to scatter every phonon.", "The heat capacity and the diffusivity too are the vibrations' alone.", "The supercells' electrons are smeared by 0.2 eV, which weakens any anomaly that comes from the Fermi surface.", "Wavevectors q are in the reciprocal axes of the conventional cell."], "structure": {"cell": {"a": 5.506, "c": 8.993}, "sites": [["Ti", "2a", 0, 0, 0], ["Ti", "2c", "1/3", "2/3", 0.25], ["Pd", "6g", 0.5, 0, 0], ["Pd", "6h", 0.8336, 0.6672, 0.25]], "relaxed_in": "r²SCAN", "starting_structure": "a calculated one from the Materials Project"}, "values": {"conductivity_W_per_m_K": 4.1, "conductivity_by_axis_W_per_m_K": {"a": 4.3, "b": 4.3, "c": 3.7}, "isotopically_pure_conductivity_W_per_m_K": 4.2, "conductivity_in_100_nm_grains_W_per_m_K": 3.4, "lattice_thermal_diffusivity_mm2_per_s": 1.5, "isochoric_heat_capacity_MJ_per_m3_K": 2.67, "heat_carriers": {"median_free_path_nm": 12, "median_speed_km_per_s": 2.4, "median_lifetime_ps": 4.8, "percent_of_heat_capacity_that_carries_half_the_heat": 1.9}, "frequency_below_which_heat_is_carried_cm-1": {"50%": 77, "90%": 158}, "percent_of_heat_by_frequency_cm-1": {"0 to 20": 4, "20 to 40": 10, "40 to 60": 25, "60 to 80": 13, "80 to 100": 10, "100 to 120": 10, "120 to 140": 10, "140 to 160": 9, "160 to 180": 5, "over 180": 4}, "percent_of_heat_by_branch": {"1": 14, "2": 14, "3": 12, "4": 8, "5": 3, "6": 6, "7 to 48": 43}, "modes_that_carry_the_most_heat": [{"branch": 3, "at": "q = (1/9, 0, 0)", "equivalent_wavevectors": 6, "frequency_cm-1": 43, "speed_km_per_s": 5.3, "lifetime_ps": 18, "percent_of_heat": 6.3}, {"branch": 4, "at": "q = (1/9, 0, 1/5)", "equivalent_wavevectors": 12, "frequency_cm-1": 55, "speed_km_per_s": 4.7, "lifetime_ps": 11, "percent_of_heat": 5.4}, {"branch": 2, "at": "q = (1/9, 0, 0)", "equivalent_wavevectors": 6, "frequency_cm-1": 23, "speed_km_per_s": 2.9, "lifetime_ps": 28, "percent_of_heat": 2.7}, {"branch": 1, "at": "q = (1/9, 0, 0)", "equivalent_wavevectors": 6, "frequency_cm-1": 20, "speed_km_per_s": 2.5, "lifetime_ps": 32, "percent_of_heat": 2.5}, {"branch": 2, "at": "q = (1/9, 0, 1/5)", "equivalent_wavevectors": 12, "frequency_cm-1": 33, "speed_km_per_s": 3.0, "lifetime_ps": 13, "percent_of_heat": 2.5}, {"branch": 1, "at": "q = (1/9, 0, 1/5)", "equivalent_wavevectors": 12, "frequency_cm-1": 29, "speed_km_per_s": 2.6, "lifetime_ps": 16, "percent_of_heat": 2.4}, {"branch": 3, "at": "q = (0, 0, 1/5)", "equivalent_wavevectors": 2, "frequency_cm-1": 41, "speed_km_per_s": 5.4, "lifetime_ps": 19, "percent_of_heat": 2.4}, {"branch": 6, "at": "q = (1/9, 1/9, 1/5)", "equivalent_wavevectors": 12, "frequency_cm-1": 78, "speed_km_per_s": 4.2, "lifetime_ps": 7.3, "percent_of_heat": 2.2}], "heat_capacity_weighted_anharmonic_linewidth_percent_of_frequency": 1.4, "cubic_forces_at_classical_thermal_displacements_percent_of_harmonic": 17, "four_phonon_percent_of_heat_carrying_phonons_scattering": 7, "tunnelling_percent_of_conductivity": 8}, "ground_state": {"method": "r²SCAN", "program": "dft", "energy_above_hull_meV_per_atom": 0, "magnetic_order": "none"}, "notes_on_the_results": {"notes": ["The conductivity would be 7% higher without four-phonon scattering, and 2% lower in the relaxation-time approximation.", "Our own correction for the longest sound waves, which phono3py's mesh samples poorly, gives 10% of the conductivity.", "A separate calculation of its harmonic spectrum, by frozen waves, found no imaginary mode at its own wavevectors."]}, "run_times": {"this_property": ["Drawing of randomly displaced supercells: 1 s on 4 vCPUs (AMD EPYC).", "r²SCAN single point, 58 runs: from 76 s (48 atoms, 3×3×3 k-mesh) to 14 min (80 atoms, 48 k-points) on 16 vCPUs (AMD EPYC), summing to 3.4 h.", "phono3py and FourPhonon, phonon Boltzmann transport with three-phonon scattering and randomly sampled four-phonon processes, after a fit of force constants to given forces (16 atoms, 405 three-phonon q-points): 89 s on 16 vCPUs (AMD EPYC).", "Together these used 55 vCPU-hours."]}}